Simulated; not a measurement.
{"film": "porous organosilicate glass (SiCOH) with two methyl groups to three Si", "gas": "CH₃OH", "bond": "Si–CH₃", "reaction": "Si–CH₃ + CH₃OH → Si–OCH₃ + CH₄", "method": "Plane-wave PAW DFT in VASP 6.6.1, at Γ, in fixed periodic cells with one molecule and no spin. The learned potential PET-MAD, with D3(BJ), proposed paths from each bond's roomiest sides, chose the bonds that DFT repeats, and chose the optimiser's steps. r²SCAN+rVV10 converged every minimum and saddle on its own forces at 400 eV, and relaxed down both sides of each saddle. Vibrations, and the energies that an outcome or a doubt quotes, are also at those settings. The other energies are single points at those structures, at 600 eV and with harder PAW datasets for most non-metals, in r²SCAN+rVV10, r²SCAN, rev-vdW-DF2 and PBE0-D3(BJ), of which the last three may prefer other structures. The top and the products were also tried as a triplet and with opposed spins, in r²SCAN+rVV10.", "cells": "The film is modelled by 5 periodic cells, with no surface, which were chosen from 12 for a low energy and a wide gap. Each was built from chosen groups, with no dangling bond, by Wooten, Winer and Weaire's bond switching on our own rough springs, at a chosen 1.12 g/cm³ and around a pore about 1 nm wide, so its chemistry is assumed, and a deposited film has more defects. The learned potential PET-MAD-S 1.6 then relaxed each, with or without a brief anneal, and kept whichever of 50 or more local disturbances lowered it, and r²SCAN+rVV10 relaxed it to zero stress. This record uses 3 of them, with their atoms relaxed again in VASP.", "atoms_in_a_cell": {"Si": 27, "C": 18, "O": 45, "H": 54}, "check_against_measurements": "These reactions missed our check against the literature, which is thin, and covers only H₂O and H₂ at Si–O, Ge–O, Si–Si and Si–N. With zero-point energies, r²SCAN+rVV10's lowest energies of reaction were 0.5 to 1.6 eV under four measured enthalpies, in silica, a sodium silicate and amorphous silicon, with one sign right. That mean error of 1.1 eV, or 530% of their size, misses both our first mark of 35% and the looser 0.3 eV that replaced it. Looking afterwards, we found each measured value between our lowest and typical ones, so these quickly made cells' most strained bonds are probably weaker than those that such measurements see. Only two of three measured orders were right, as H₂ came out harder to free from silicon than from its nitride. Two barriers met their mark of 25% on average, which says little: H₂'s release from silicon was 36% too high, and SiO₂'s typical barrier for H₂O matched a value that a model only extrapolates from the growth of cracks.", "known_errors": "In 14 such reactions of small molecules, all four functionals put the top too low against CCSD(T), by 0.16 to 0.23 eV on average (12 to 18%). So their agreement doesn't bound the error, and a rate may be 10³ to 10⁴ times too high at 25 °C, though tunnelling would raise the true one. Their energies of reaction were 0.03 to 0.05 eV off (4 to 8%). At 26 bonds in films, none of them a sulphide or selenide, our second DFT code agreed in r²SCAN+rVV10 to about 0.01 eV (1 to 2%). So did a 2×2×2 mesh, but for In₂O₃ and silicon's Si–Si, where it was 0.05 to 0.08 eV higher (3 to 13%). The search can miss the molecule's lowest pose near a bond, which leaves a barrier too low. The rest is by the learned potential. In a cell twice as wide, tops moved by 0.05 eV on average (3%) and products by 0.08 eV (13%), mostly down. The choice of random bonds leaves a typical value unsure by about 0.2 eV (11% of a top, and 27% of an energy of reaction), and a lowest value depends on these cells' few most strained bonds. In eight cases of silicon's compounds with no metal, a search with twice the effort moved no lowest or median top or energy of reaction by over 0.07 eV (7% of their mean size).", "definitions": "The molecule H–Y splits across one of the film's bonds M–X, to give M–Y and X–H. Here M is Si, X is C, and Y is the molecule's O. Energies over the free gas include the strain of making room in a cell of fixed volume, which a surface would spare, and which can outweigh the bonds' own energies in a dense film or for a large molecule. The molecule reacts alone, inside the film. A second molecule, a surface, a charge or a radical can lower the barrier greatly. Other reactions, as where H goes to an atom that isn't bonded to M, weren't searched, and may be easier or end lower. These products too may lie lower once they have moved further apart. The top is the path's highest saddle, and the barrier counts from the lowest minimum found before it, which is usually the intact molecule near the bond or bound to M. Its way through the film to that minimum isn't included, and may be the slower step. The potential also proposed other forms of the molecule and of the products near the path's two ends, and the ways between those and the path weren't followed. The energy of reaction is that of the products' lowest form found, with the molecule that leaves taken to the gas. Where the film relaxed lower once the gas was taken away, energies count from that. Rates are for one bond, by harmonic transition-state theory, with no tunnelling or back reaction. Only the molecule, M, X and X's own H vibrate, none more softly than 60 cm⁻¹. A prefactor goes with the barrier as given, and so holds the zero-point term. The rate at 1 bar is the rate once there times the chance that a molecule is there, in equilibrium with an ideal gas, and free energies have each gas at 1 bar. The film needn't last at these temperatures.", "search": "The cells have 54 such bonds. The potential searched 24 at random, and 24 more whose tops or products were their cell's lowest in a quicker look at the rest. At the random ones it found a saddle at 24. Those counts aren't DFT's.", "summary_eV": {"the lowest top over the free gas": {"r²SCAN+rVV10": 1.47, "r²SCAN": 1.72, "rev-vdW-DF2": 1.45, "PBE0-D3(BJ)": 1.59}, "the barrier at the bond with the lowest top": {"r²SCAN+rVV10": 2.04, "r²SCAN": 2.07, "rev-vdW-DF2": 2.01, "PBE0-D3(BJ)": 2.16}, "the lowest energy of reaction": {"r²SCAN+rVV10": -1.3, "r²SCAN": -1.23, "rev-vdW-DF2": -1.18, "PBE0-D3(BJ)": -1.18}, "a typical top over the free gas": {"r²SCAN+rVV10": 1.62, "r²SCAN": 1.87, "rev-vdW-DF2": 1.62, "PBE0-D3(BJ)": 1.77, "note": "It's over 3 bonds."}, "a typical barrier": {"r²SCAN+rVV10": 2.13, "r²SCAN": 2.15, "rev-vdW-DF2": 2.1, "PBE0-D3(BJ)": 2.26, "note": "It's over 3 bonds."}, "a typical energy of reaction": {"r²SCAN+rVV10": -1.23, "r²SCAN": -1.18, "rev-vdW-DF2": -1.13, "PBE0-D3(BJ)": -1.12, "note": "It's over 3 bonds."}}, "methods_agree_on": {"the sign of the lowest energy of reaction": true, "the sign of a typical energy of reaction": true, "the order of the bonds' tops": true, "the order of their energies of reaction": true}, "bonds": [{"cell": 1, "atoms_M_and_X": [13, 34], "chosen_for": "low products", "outcome": "The path has one saddle. The barrier counts from another minimum of the molecule's, which lies 0.05 eV under the path's start.", "over_the_free_gas_and_the_bare_film_eV": {"before the top": {"r²SCAN+rVV10": -0.44, "r²SCAN": -0.24, "rev-vdW-DF2": -0.4, "PBE0-D3(BJ)": -0.42}, "top": {"r²SCAN+rVV10": 1.77, "r²SCAN": 2.06, "rev-vdW-DF2": 1.84, "PBE0-D3(BJ)": 1.95}, "products": {"r²SCAN+rVV10": -1.3, "r²SCAN": -1.23, "rev-vdW-DF2": -1.18, "PBE0-D3(BJ)": -1.18}}, "barrier_eV": {"r²SCAN+rVV10": 2.21, "r²SCAN": 2.3, "rev-vdW-DF2": 2.24, "PBE0-D3(BJ)": 2.37}, "r²SCAN+rVV10": {"zero-point_energies_to_add_eV": {"before the top": 0.04, "top": -0.06, "products": -0.02}, "top's_imaginary_wavenumber_with_the_rest_of_the_film_held_per_cm": 960, "bare_film": {"M's_neighbours_Å": "O 1.62, O 1.62, O 1.64, C 1.85", "X's_neighbours_Å": "H 1.10, H 1.10, H 1.10, Si 1.85", "angles_at_X_from_M_degrees": [111, 111, 112], "distances_Å": {"M–X": 1.85}, "Bader_charges": {"M": 3.15, "X": -0.73}, "gap_at_Γ_eV": {"r²SCAN+rVV10": 6.24, "PBE0-D3(BJ)": 7.77}}, "before the top": {"distances_Å": {"M–X": 1.84, "M–Y": 3.79, "Y–H": 0.97, "X–H": 3.25}, "Bader_charges": {"M": 3.15, "X": -0.74, "Y": -1.17, "H": 0.61}, "Y's_neighbours_Å": "H 0.97, C 1.43", "gap_at_Γ_eV": {"r²SCAN+rVV10": 5.3, "PBE0-D3(BJ)": 7.01}}, "top": {"distances_Å": {"M–X": 2.19, "M–Y": 1.89, "Y–H": 1.29, "X–H": 1.3}, "Bader_charges": {"M": 3.19, "X": -0.61, "Y": -1.29, "H": 0.4}, "gap_at_Γ_eV": {"r²SCAN+rVV10": 5.2, "PBE0-D3(BJ)": 6.68}}, "products": {"distances_Å": {"M–Y": 1.62}, "Bader_charges": {"M": 3.26, "Y": -1.41}, "Y's_neighbours_Å": "C 1.43, Si 1.62", "gap_at_Γ_eV": {"r²SCAN+rVV10": 5.85, "PBE0-D3(BJ)": 7.47}}, "atoms_about_M_at_the_top_Å": "Si(M) 0.00 0.00 0.00; O 0.63 1.45 0.35; O -1.25 -0.10 -1.04; O 1.22 -0.52 -1.03; H(H) -0.52 -0.94 1.46; O(Y) -1.24 0.13 1.42; C(X) 0.50 -1.71 1.27; H 1.54 -1.39 1.41; H 0.44 -2.56 0.60; C -0.99 0.86 2.62; Si -2.81 -0.56 -0.98; H 0.19 -2.09 2.27; H -0.01 0.59 3.05; H -0.99 1.93 2.42; H -1.77 0.62 3.34; H -3.66 0.63 1.01", "rates": {"25 °C": {"log10_prefactor_per_s": 13.0, "log10_rate_once_there_per_s": -24.4, "log10_rate_at_1_bar_per_s": -25.2, "its_range_over_the_methods": [-30.0, -25.2], "free_energy_of_reaction_eV": -1.23}, "400 °C": {"log10_prefactor_per_s": 11.8, "log10_rate_once_there_per_s": -4.7, "log10_rate_at_1_bar_per_s": -8.9, "its_range_over_the_methods": [-11.1, -8.9], "free_energy_of_reaction_eV": -1.14}, "900 °C": {"log10_prefactor_per_s": 11.5, "log10_rate_once_there_per_s": 2.0, "log10_rate_at_1_bar_per_s": -3.1, "its_range_over_the_methods": [-4.4, -3.1], "free_energy_of_reaction_eV": -1.01}}}}, {"cell": 1, "atoms_M_and_X": [21, 29], "chosen_for": "being typical", "outcome": "The path has one saddle.", "over_the_free_gas_and_the_bare_film_eV": {"before the top": {"r²SCAN+rVV10": -0.48, "r²SCAN": -0.24, "rev-vdW-DF2": -0.45, "PBE0-D3(BJ)": -0.47}, "top": {"r²SCAN+rVV10": 1.63, "r²SCAN": 1.88, "rev-vdW-DF2": 1.65, "PBE0-D3(BJ)": 1.79}, "products": {"r²SCAN+rVV10": -1.22, "r²SCAN": -1.17, "rev-vdW-DF2": -1.12, "PBE0-D3(BJ)": -1.11}}, "barrier_eV": {"r²SCAN+rVV10": 2.12, "r²SCAN": 2.12, "rev-vdW-DF2": 2.09, "PBE0-D3(BJ)": 2.26}, "r²SCAN+rVV10": {"zero-point_energies_to_add_eV": {"before the top": 0.04, "top": -0.07, "products": -0.01}, "top's_imaginary_wavenumber_with_the_rest_of_the_film_held_per_cm": 1098, "bare_film": {"M's_neighbours_Å": "O 1.62, O 1.62, O 1.64, C 1.84", "X's_neighbours_Å": "H 1.09, H 1.09, H 1.09, Si 1.84", "angles_at_X_from_M_degrees": [111, 111, 111], "distances_Å": {"M–X": 1.84}, "Bader_charges": {"M": 3.16, "X": -0.76}, "gap_at_Γ_eV": {"r²SCAN+rVV10": 6.24, "PBE0-D3(BJ)": 7.77}}, "before the top": {"distances_Å": {"M–X": 1.84, "M–Y": 5.53, "Y–H": 0.97, "X–H": 5.12}, "Bader_charges": {"M": 3.16, "X": -0.75, "Y": -1.17, "H": 0.61}, "Y's_neighbours_Å": "H 0.97, C 1.43", "gap_at_Γ_eV": {"r²SCAN+rVV10": 5.05, "PBE0-D3(BJ)": 6.78}}, "top": {"distances_Å": {"M–X": 2.21, "M–Y": 1.84, "Y–H": 1.22, "X–H": 1.36}, "Bader_charges": {"M": 3.19, "X": -0.62, "Y": -1.29, "H": 0.46}, "gap_at_Γ_eV": {"r²SCAN+rVV10": 5.18, "PBE0-D3(BJ)": 6.65}}, "products": {"distances_Å": {"M–Y": 1.62}, "Bader_charges": {"M": 3.26, "Y": -1.39}, "Y's_neighbours_Å": "C 1.43, Si 1.62", "gap_at_Γ_eV": {"r²SCAN+rVV10": 5.83, "PBE0-D3(BJ)": 7.49}}, "atoms_about_M_at_the_top_Å": "Si(M) 0.00 0.00 0.00; O 0.09 -0.94 -1.32; O 1.31 -0.13 0.98; O -1.05 -0.81 1.02; O(Y) 0.73 1.49 -0.79; H(H) -0.47 1.65 -0.69; C(X) -1.75 1.29 -0.38; H -2.32 0.50 -0.87; H -2.14 1.47 0.62; C 1.57 2.43 -0.11; H -1.95 2.21 -0.97; H 1.08 2.82 0.79; H 2.50 1.94 0.19; H 1.79 3.25 -0.79; H 2.85 1.60 -2.69", "rates": {"25 °C": {"log10_prefactor_per_s": 13.5, "log10_rate_once_there_per_s": -22.2, "log10_rate_at_1_bar_per_s": -22.7, "its_range_over_the_methods": [-26.8, -22.7], "free_energy_of_reaction_eV": -1.12}, "400 °C": {"log10_prefactor_per_s": 12.4, "log10_rate_once_there_per_s": -3.5, "log10_rate_at_1_bar_per_s": -7.6, "its_range_over_the_methods": [-9.5, -7.6], "free_energy_of_reaction_eV": -1.0}, "900 °C": {"log10_prefactor_per_s": 12.0, "log10_rate_once_there_per_s": 2.9, "log10_rate_at_1_bar_per_s": -2.3, "its_range_over_the_methods": [-3.4, -2.3], "free_energy_of_reaction_eV": -0.83}}}}, {"cell": 2, "atoms_M_and_X": [15, 43], "chosen_for": "a low top", "outcome": "The path has one saddle. The barrier counts from another minimum of the molecule's, which lies 0.08 eV under the path's start.", "over_the_free_gas_and_the_bare_film_eV": {"before the top": {"r²SCAN+rVV10": -0.53, "r²SCAN": -0.3, "rev-vdW-DF2": -0.51, "PBE0-D3(BJ)": -0.52}, "top": {"r²SCAN+rVV10": 1.49, "r²SCAN": 1.73, "rev-vdW-DF2": 1.47, "PBE0-D3(BJ)": 1.61}, "products": {"r²SCAN+rVV10": -1.27, "r²SCAN": -1.22, "rev-vdW-DF2": -1.19, "PBE0-D3(BJ)": -1.16}}, "barrier_eV": {"r²SCAN+rVV10": 2.01, "r²SCAN": 2.03, "rev-vdW-DF2": 1.98, "PBE0-D3(BJ)": 2.13}, "r²SCAN+rVV10": {"zero-point_energies_to_add_eV": {"before the top": 0.04, "top": -0.07, "products": -0.02}, "top's_imaginary_wavenumber_with_the_rest_of_the_film_held_per_cm": 1083, "bare_film": {"M's_neighbours_Å": "O 1.62, O 1.62, O 1.63, C 1.84", "X's_neighbours_Å": "H 1.09, H 1.09, H 1.10, Si 1.84", "angles_at_X_from_M_degrees": [110, 111, 111], "distances_Å": {"M–X": 1.84}, "Bader_charges": {"M": 3.16, "X": -0.75}, "gap_at_Γ_eV": {"r²SCAN+rVV10": 6.22, "PBE0-D3(BJ)": 7.7}}, "before the top": {"distances_Å": {"M–X": 1.84, "M–Y": 5.1, "Y–H": 0.97, "X–H": 4.21}, "Bader_charges": {"M": 3.16, "X": -0.72, "Y": -1.18, "H": 0.61}, "Y's_neighbours_Å": "H 0.97, C 1.43", "gap_at_Γ_eV": {"r²SCAN+rVV10": 5.11, "PBE0-D3(BJ)": 6.78}}, "top": {"distances_Å": {"M–X": 2.16, "M–Y": 1.79, "Y–H": 1.12, "X–H": 1.5}, "Bader_charges": {"M": 3.2, "X": -0.64, "Y": -1.31, "H": 0.56}, "gap_at_Γ_eV": {"r²SCAN+rVV10": 5.29, "PBE0-D3(BJ)": 6.66}}, "products": {"distances_Å": {"M–Y": 1.62}, "Bader_charges": {"M": 3.26, "Y": -1.4}, "Y's_neighbours_Å": "C 1.43, Si 1.62", "gap_at_Γ_eV": {"r²SCAN+rVV10": 5.92, "PBE0-D3(BJ)": 7.53}}, "atoms_about_M_at_the_top_Å": "Si(M) 0.00 0.00 0.00; O -0.90 -1.09 0.81; O 0.51 1.30 0.85; O -1.26 0.75 -0.83; O(Y) 0.90 -0.22 -1.53; H(H) 1.65 -0.58 -0.78; C(X) 1.74 -1.13 0.61; H 1.50 -0.94 1.66; H 1.70 -2.21 0.46; C 1.06 0.73 -2.62; H 2.80 -0.80 0.52; H 1.49 1.66 -2.25; H 0.07 0.90 -3.04; H 0.37 -2.72 -1.64; H 1.72 0.26 -3.36; H 3.92 -1.98 -1.34", "rates": {"25 °C": {"log10_prefactor_per_s": 13.7, "log10_rate_once_there_per_s": -20.4, "log10_rate_at_1_bar_per_s": -20.5, "its_range_over_the_methods": [-23.8, -20.0], "free_energy_of_reaction_eV": -1.2}, "400 °C": {"log10_prefactor_per_s": 12.6, "log10_rate_once_there_per_s": -2.5, "log10_rate_at_1_bar_per_s": -6.1, "its_range_over_the_methods": [-7.9, -6.0], "free_energy_of_reaction_eV": -1.12}, "900 °C": {"log10_prefactor_per_s": 12.3, "log10_rate_once_there_per_s": 3.6, "log10_rate_at_1_bar_per_s": -1.2, "its_range_over_the_methods": [-2.2, -1.1], "free_energy_of_reaction_eV": -1.0}}}}, {"cell": 2, "atoms_M_and_X": [17, 45], "chosen_for": "being typical", "outcome": "The path has one saddle.", "over_the_free_gas_and_the_bare_film_eV": {"before the top": {"r²SCAN+rVV10": -0.52, "r²SCAN": -0.3, "rev-vdW-DF2": -0.51, "PBE0-D3(BJ)": -0.52}, "top": {"r²SCAN+rVV10": 1.65, "r²SCAN": 1.92, "rev-vdW-DF2": 1.65, "PBE0-D3(BJ)": 1.78}, "products": {"r²SCAN+rVV10": -1.26, "r²SCAN": -1.21, "rev-vdW-DF2": -1.17, "PBE0-D3(BJ)": -1.15}}, "barrier_eV": {"r²SCAN+rVV10": 2.16, "r²SCAN": 2.22, "rev-vdW-DF2": 2.16, "PBE0-D3(BJ)": 2.3}, "r²SCAN+rVV10": {"zero-point_energies_to_add_eV": {"before the top": 0.04, "top": -0.07, "products": -0.02}, "top's_imaginary_wavenumber_with_the_rest_of_the_film_held_per_cm": 1119, "bare_film": {"M's_neighbours_Å": "O 1.62, O 1.63, O 1.63, C 1.84", "X's_neighbours_Å": "H 1.09, H 1.09, H 1.09, Si 1.84", "angles_at_X_from_M_degrees": [109, 111, 112], "distances_Å": {"M–X": 1.84}, "Bader_charges": {"M": 3.15, "X": -0.76}, "gap_at_Γ_eV": {"r²SCAN+rVV10": 6.22, "PBE0-D3(BJ)": 7.7}}, "before the top": {"distances_Å": {"M–X": 1.84, "M–Y": 3.57, "Y–H": 0.97, "X–H": 3.27}, "Bader_charges": {"M": 3.15, "X": -0.72, "Y": -1.18, "H": 0.62}, "Y's_neighbours_Å": "H 0.97, C 1.43", "gap_at_Γ_eV": {"r²SCAN+rVV10": 5.13, "PBE0-D3(BJ)": 6.8}}, "top": {"distances_Å": {"M–X": 2.2, "M–Y": 1.81, "Y–H": 1.16, "X–H": 1.43}, "Bader_charges": {"M": 3.19, "X": -0.61, "Y": -1.3, "H": 0.52}, "gap_at_Γ_eV": {"r²SCAN+rVV10": 5.45, "PBE0-D3(BJ)": 6.82}}, "products": {"distances_Å": {"M–Y": 1.62}, "Bader_charges": {"M": 3.26, "Y": -1.39}, "Y's_neighbours_Å": "C 1.43, Si 1.62", "gap_at_Γ_eV": {"r²SCAN+rVV10": 6.06, "PBE0-D3(BJ)": 7.66}}, "atoms_about_M_at_the_top_Å": "Si(M) 0.00 0.00 0.00; O -0.96 -0.76 1.08; O 1.23 0.88 0.67; O 0.95 -1.21 -0.61; O(Y) -1.05 -0.12 -1.47; H(H) -1.48 0.79 -0.90; C(X) -1.19 1.85 0.02; H -1.10 1.94 1.11; H -0.65 2.66 -0.46; C -1.71 -1.35 -1.84; H -2.19 -1.80 -0.96; H -2.26 2.02 -0.17; H -0.95 -2.04 -2.23; H 0.71 -0.66 -3.02; H -2.43 -1.13 -2.62; H -3.96 -0.37 -0.51; H -1.70 1.55 -3.83; H -3.32 1.18 -3.22", "rates": {"25 °C": {"log10_prefactor_per_s": 12.9, "log10_rate_once_there_per_s": -23.6, "log10_rate_at_1_bar_per_s": -23.7, "its_range_over_the_methods": [-27.6, -23.7], "free_energy_of_reaction_eV": -1.19}, "400 °C": {"log10_prefactor_per_s": 11.8, "log10_rate_once_there_per_s": -4.4, "log10_rate_at_1_bar_per_s": -7.9, "its_range_over_the_methods": [-9.9, -7.9], "free_energy_of_reaction_eV": -1.1}, "900 °C": {"log10_prefactor_per_s": 11.5, "log10_rate_once_there_per_s": 2.2, "log10_rate_at_1_bar_per_s": -2.5, "its_range_over_the_methods": [-3.7, -2.5], "free_energy_of_reaction_eV": -0.98}}}}, {"cell": 2, "atoms_M_and_X": [24, 44], "chosen_for": "a low top", "outcome": "The path has one saddle.", "over_the_free_gas_and_the_bare_film_eV": {"before the top": {"r²SCAN+rVV10": -0.57, "r²SCAN": -0.35, "rev-vdW-DF2": -0.56, "PBE0-D3(BJ)": -0.57}, "top": {"r²SCAN+rVV10": 1.47, "r²SCAN": 1.72, "rev-vdW-DF2": 1.45, "PBE0-D3(BJ)": 1.59}, "products": {"r²SCAN+rVV10": -1.28, "r²SCAN": -1.24, "rev-vdW-DF2": -1.19, "PBE0-D3(BJ)": -1.18}}, "barrier_eV": {"r²SCAN+rVV10": 2.04, "r²SCAN": 2.07, "rev-vdW-DF2": 2.01, "PBE0-D3(BJ)": 2.16}, "r²SCAN+rVV10": {"zero-point_energies_to_add_eV": {"before the top": 0.04, "top": -0.08, "products": -0.01}, "top's_imaginary_wavenumber_with_the_rest_of_the_film_held_per_cm": 1036, "bare_film": {"M's_neighbours_Å": "O 1.61, O 1.63, O 1.63, C 1.84", "X's_neighbours_Å": "H 1.09, H 1.10, H 1.10, Si 1.84", "angles_at_X_from_M_degrees": [111, 111, 112], "distances_Å": {"M–X": 1.84}, "Bader_charges": {"M": 3.16, "X": -0.78}, "gap_at_Γ_eV": {"r²SCAN+rVV10": 6.22, "PBE0-D3(BJ)": 7.7}}, "before the top": {"distances_Å": {"M–X": 1.84, "M–Y": 3.91, "Y–H": 0.97, "X–H": 3.57}, "Bader_charges": {"M": 3.15, "X": -0.76, "Y": -1.17, "H": 0.61}, "Y's_neighbours_Å": "H 0.97, C 1.43", "gap_at_Γ_eV": {"r²SCAN+rVV10": 4.98, "PBE0-D3(BJ)": 6.65}}, "top": {"distances_Å": {"M–X": 2.2, "M–Y": 1.79, "Y–H": 1.1, "X–H": 1.5}, "Bader_charges": {"M": 3.2, "X": -0.57, "Y": -1.34, "H": 0.57}, "gap_at_Γ_eV": {"r²SCAN+rVV10": 5.24, "PBE0-D3(BJ)": 6.58}}, "products": {"distances_Å": {"M–Y": 1.62}, "Bader_charges": {"M": 3.26, "Y": -1.4}, "Y's_neighbours_Å": "C 1.43, Si 1.62", "gap_at_Γ_eV": {"r²SCAN+rVV10": 5.92, "PBE0-D3(BJ)": 7.51}}, "atoms_about_M_at_the_top_Å": "Si(M) 0.00 0.00 0.00; O 1.23 -1.05 0.14; O 0.42 1.59 0.10; O -0.18 -0.07 -1.67; O(Y) -1.63 -0.71 0.24; H(H) -1.31 -0.63 1.30; C(X) -0.32 0.08 2.17; H 0.74 0.23 2.36; H -0.85 0.99 2.49; C -2.39 -1.72 -0.49; H -0.61 -0.72 2.87; H -1.74 -2.20 -1.22; H -3.22 -1.22 -1.00; H -2.77 -2.43 0.23; H -4.17 0.48 0.91", "rates": {"25 °C": {"log10_prefactor_per_s": 13.2, "log10_rate_once_there_per_s": -21.3, "log10_rate_at_1_bar_per_s": -21.4, "its_range_over_the_methods": [-23.8, -20.8], "free_energy_of_reaction_eV": -1.2}, "400 °C": {"log10_prefactor_per_s": 12.1, "log10_rate_once_there_per_s": -3.2, "log10_rate_at_1_bar_per_s": -6.2, "its_range_over_the_methods": [-8.1, -6.0], "free_energy_of_reaction_eV": -1.11}, "900 °C": {"log10_prefactor_per_s": 11.8, "log10_rate_once_there_per_s": 3.0, "log10_rate_at_1_bar_per_s": -1.4, "its_range_over_the_methods": [-2.4, -1.3], "free_energy_of_reaction_eV": -0.97}}}}, {"cell": 3, "atoms_M_and_X": [3, 43], "chosen_for": "being typical", "outcome": "The path has one saddle.", "over_the_free_gas_and_the_bare_film_eV": {"before the top": {"r²SCAN+rVV10": -0.51, "r²SCAN": -0.3, "rev-vdW-DF2": -0.48, "PBE0-D3(BJ)": -0.47}, "top": {"r²SCAN+rVV10": 1.59, "r²SCAN": 1.81, "rev-vdW-DF2": 1.57, "PBE0-D3(BJ)": 1.73}, "products": {"r²SCAN+rVV10": -1.22, "r²SCAN": -1.17, "rev-vdW-DF2": -1.1, "PBE0-D3(BJ)": -1.11}}, "barrier_eV": {"r²SCAN+rVV10": 2.1, "r²SCAN": 2.11, "rev-vdW-DF2": 2.04, "PBE0-D3(BJ)": 2.2}, "r²SCAN+rVV10": {"zero-point_energies_to_add_eV": {"before the top": 0.03, "top": -0.09, "products": -0.01}, "top's_imaginary_wavenumber_with_the_rest_of_the_film_held_per_cm": 1080, "bare_film": {"M's_neighbours_Å": "O 1.62, O 1.63, O 1.63, C 1.83", "X's_neighbours_Å": "H 1.09, H 1.09, H 1.09, Si 1.83", "angles_at_X_from_M_degrees": [110, 110, 112], "distances_Å": {"M–X": 1.83}, "Bader_charges": {"M": 3.16, "X": -0.74}, "gap_at_Γ_eV": {"r²SCAN+rVV10": 6.33, "PBE0-D3(BJ)": 7.82}}, "before the top": {"distances_Å": {"M–X": 1.83, "M–Y": 7.47, "Y–H": 0.97, "X–H": 6.65}, "Bader_charges": {"M": 3.16, "X": -0.75, "Y": -1.19, "H": 0.62}, "Y's_neighbours_Å": "H 0.97, C 1.43", "gap_at_Γ_eV": {"r²SCAN+rVV10": 5.35, "PBE0-D3(BJ)": 7.08}}, "top": {"distances_Å": {"M–X": 2.19, "M–Y": 1.81, "Y–H": 1.22, "X–H": 1.35}, "Bader_charges": {"M": 3.19, "X": -0.62, "Y": -1.31, "H": 0.48}, "gap_at_Γ_eV": {"r²SCAN+rVV10": 5.71, "PBE0-D3(BJ)": 7.19}}, "products": {"distances_Å": {"M–Y": 1.62}, "Bader_charges": {"M": 3.26, "Y": -1.39}, "Y's_neighbours_Å": "C 1.43, Si 1.62", "gap_at_Γ_eV": {"r²SCAN+rVV10": 6.04, "PBE0-D3(BJ)": 7.73}}, "atoms_about_M_at_the_top_Å": "Si(M) 0.00 0.00 0.00; O -0.81 0.50 1.33; O 1.61 -0.26 0.26; O 0.19 1.44 -0.83; O(Y) -0.35 -1.76 0.25; H(H) -1.08 -1.40 -0.65; C(X) -1.32 -0.53 -1.66; H -0.62 -0.32 -2.47; H -2.05 0.27 -1.56; C -0.55 -2.39 1.52; H 0.23 -2.05 2.21; H -1.88 -1.42 -1.99; H -1.53 -2.14 1.92; H -0.45 -3.47 1.38; H 0.81 -3.50 -1.49; H -3.60 -2.60 -0.29", "rates": {"25 °C": {"log10_prefactor_per_s": 13.5, "log10_rate_once_there_per_s": -21.9, "log10_rate_at_1_bar_per_s": -22.0, "its_range_over_the_methods": [-25.0, -21.2], "free_energy_of_reaction_eV": -1.1}, "400 °C": {"log10_prefactor_per_s": 12.3, "log10_rate_once_there_per_s": -3.4, "log10_rate_at_1_bar_per_s": -6.8, "its_range_over_the_methods": [-8.5, -6.6], "free_energy_of_reaction_eV": -0.97}, "900 °C": {"log10_prefactor_per_s": 12.0, "log10_rate_once_there_per_s": 2.9, "log10_rate_at_1_bar_per_s": -1.6, "its_range_over_the_methods": [-2.6, -1.5], "free_energy_of_reaction_eV": -0.78}}}}], "run_times": ["r²SCAN+rVV10 relaxation of the film alone, in VASP, 3 runs (144 atoms): 348 to 541 s each on 16 vCPUs (AMD EPYC).", "a search for the reaction's paths with the learned potential PET-MAD and D3(BJ), 3 runs (150 atoms): 2,996 to 3,392 s each on 8 vCPUs (Intel Xeon).", "r²SCAN+rVV10 search for the saddle and its two sides, in VASP, with the learned potential PET-MAD choosing the steps, 6 runs (150 atoms): 2,722 to 5,963 s each on 16 vCPUs (AMD EPYC, Intel Xeon).", "r²SCAN+rVV10 relaxation of the products, in VASP, with the learned potential PET-MAD choosing the steps, 12 runs (145 atoms): 291 to 1,022 s each on 16 vCPUs (AMD EPYC, Intel Xeon).", "single points in r²SCAN+rVV10, then rev-vdW-DF2, then r²SCAN, then PBE0-D3(BJ), in VASP, 23 runs (5 to 150 atoms): 166 to 2,297 s each on 16 vCPUs (AMD EPYC, Intel Xeon).", "r²SCAN+rVV10 vibrations of the reacting atoms, by finite differences, in VASP, 24 runs (144 to 150 atoms): 1,435 to 6,153 s each on 16 vCPUs (AMD EPYC, Intel Xeon).", "r²SCAN+rVV10 single points with no spin, opposed spins and as a triplet, in VASP, 12 runs (145 to 150 atoms): 671 to 2,720 s each on 16 vCPUs (AMD EPYC, Intel Xeon).", "r²SCAN+rVV10 relaxation of the film once the gas is taken out, in VASP, with the learned potential PET-MAD choosing the steps, 6 runs (144 atoms): 307 to 705 s each on 16 vCPUs (AMD EPYC, Intel Xeon).", "r²SCAN+rVV10 relaxation and vibrations of the free gas, in VASP, 2 runs (5 to 6 atoms): 632 to 964 s each on 16 vCPUs (AMD EPYC, Intel Xeon)."]}